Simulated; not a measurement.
{"formula": "Rb2UBr5F", "space_group": "Cm", "property": "magnetic ground state among collinear orders", "method": {"name": "r²SCAN+U (U = 1 eV on uranium)", "program": "dft", "known_error": "On oxides and halides of Ce and uranium we have tested it on only two measured magnets, which are too few to give its error."}, "notes": ["The moments are spins alone, and a site's is that within a sphere whose radius is about 0.4 of its atom's shortest bond.", "A label such as Br1 counts that element's sites, in the structure's order.", "The values with spin–orbit coupling rest on a further run, with no atom moved and the spins started along c. All the others leave it out. A small change in an actinide's spin doesn't show that the coupling matters little.", "The moments on uranium are the spins alone, without the orbital moment, which opposes the spin and is usually as large or larger. The real moments on uranium, and their order, may be quite different, or they may vanish.", "In our tests on UO₂, CeO₂ and CeF₃, the gap in r²SCAN+U was about 1 to 3 eV too narrow (against the measured gaps in Chen and Kaltsoyannis, J. Phys. Chem. C 126, 11426, 2022; Lukens et al., Chemical Science, 2023; and Itoh et al., Journal of Luminescence, 2009).", "With spin–orbit coupling a gap in r²SCAN+U is usually too narrow, so it needn't be nearer the real one than the gap without."], "caution": "Some of these results are doubtful; see the notes after them.", "values": {"magnetic_order": "ferromagnetic", "kind_of_order_is_decided_in_this_method": false, "net_moment_μB_per_formula_unit": 2.0, "magnetisation_T": 0.072, "site_moments_μB": {"U": 1.61, "Br1": -0.04}, "with_spin_orbit": {"sizes_of_spin_moments_μB": {"U": 1.5}, "net_spin_moment_μB_per_formula_unit": 1.89}, "without_it_on_the_same_k_points": {"sizes_of_spin_moments_μB": {"U": 1.61}, "net_spin_moment_μB_per_formula_unit": 2.0}, "list_of_orders": [{"order": "spins opposed in 3/4 of the U–U pairs at 7.60 Å and 3/4 at 7.66 Å", "energy_meV_per_magnetic_atom": -0.2}, {"order": "spins opposed in 1/4 of the U–U pairs at 7.60 Å and 3/4 at 7.66 Å", "energy_meV_per_magnetic_atom": 0.0}, {"order": "spins opposed in none of the U–U pairs at 7.60 Å and all at 7.66 Å", "energy_meV_per_magnetic_atom": 0.0}, {"order": "parallel spins", "energy_meV_per_magnetic_atom": 0}, {"order": "spins opposed in all of the U–U pairs at 7.60 Å and all at 7.66 Å", "energy_meV_per_magnetic_atom": 0.0}]}, "structure": {"cell": {"a": 12.951, "b": 7.946, "c": 7.941, "beta": 127.12}, "sites": [["Rb", "2a", 0, 0, 0], ["Rb", "2a", 0.4955, 0, 0.534], ["U", "2a", 0.2466, 0, 0.7934], ["Br", "2a", 0.5089, 0, 0.981], ["Br", "4b", 0.2114, 0.2464, 0.5073], ["Br", "4b", 0.2909, 0.2514, 0.0807], ["F", "2a", 0.0557, 0, 0.688]], "relaxed_in": "r²SCAN+U (U = 1 eV on uranium)", "starting_structure": "a calculated one from the Alexandria database"}, "ground_state": {"method": "r²SCAN+U", "program": "dft", "energy_above_hull_meV_per_atom": 30}, "notes_on_the_results": {"notes": ["By their coarse meshes of k-points, the list's energies can be several meV off.", "The crystal's relaxation moved far from the starting structure.", "The crystal's relaxation began in space group I4mm with 9 atoms in the primitive cell, and didn't keep that symmetry.", "The magnetic order is undecided, since the lowest states are too close to rank with confidence. One of them has opposed spins and no net moment, and the values are for another. The spins lie 7.6 Å or more apart and hardly couple, so they would be paramagnetic at all but the lowest temperatures.", "This is the lowest state found from nine collinear starts. The list's distances and energies, per U, are from rougher runs with fewer k-points, on the structure relaxed from parallel spins. With the full k-points, and relaxed only where that promised a gain, the best other state (spins opposed in none of the pairs at 7.60 Å and all at 7.66 Å) lies within 0.1 meV per U of it. The gap depends on the order: in r²SCAN+U and on the same k-points, another state, with opposed spins and no net moment, has a gap that is 0.06 eV wider. The list leaves out further states, from 0.0 up.", "The electrons with a U may settle in several states, and this is the lowest that a search found in this cell. The orbitals with a U have less symmetry than the starting structure, and the atoms were free to follow. An order of f orbitals can distort a crystal far more here than it really does."]}}